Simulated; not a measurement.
{"formula": "Cu2ZnSnSe3S", "space_group": "P1", "property": "point defect", "of": {"defect": "Se vacancy", "site": ["Se", "1a", 0.9134, 0.8537, 0.2547]}, "method": {"name": "DD-RSH-CAM supercell at one k-point, with the atoms held where r²SCAN left them after a search in PBEsol, and corrected for its size", "program": "VASP 6.6.1, with our DFT code for the band gap and the permittivities, and pydefect 0.10.1 for the correction", "known_error": "Seven anion vacancies' levels were 0.2 eV from measured ones on average."}, "notes": ["The remaining notes are on the crystal's structure and ground state.", "r²SCAN puts Cu's and Ag's filled d levels too high, so such a compound's gap is typically 0.6 to 1.1 eV too narrow, and can close."], "caution": "Some of these results are doubtful; see the notes after them.", "values": {"host_band_gap_eV": 1.21, "stable_charges": [0], "further_charges_may_be_stable": true, "transition_levels": []}, "structure": {"cell": {"a": 5.625, "b": 5.627, "c": 6.872, "alpha": 114.05, "beta": 113.9, "gamma": 90.16}, "sites": [["Cu", "1a", 0, 0, 0], ["Cu", "1a", 0.2953, 0.7635, 0.5282], ["Zn", "1a", 0.5277, 0.4827, 0.0084], ["Sn", "1a", 0.7702, 0.2402, 0.5157], ["Se", "1a", 0.1623, 0.6411, 0.7755], ["Se", "1a", 0.3739, 0.373, 0.2542], ["Se", "1a", 0.9134, 0.8537, 0.2547], ["S", "1a", 0.6448, 0.1129, 0.7714]], "relaxed_in": "r²SCAN", "starting_structure": "a calculated one from the Materials Project"}, "ground_state": {"method": "r²SCAN", "program": "our DFT code", "energy_above_hull_meV_per_atom": 16, "magnetic_order": "none"}, "notes_on_the_results": {"notes": ["Those differ slightly, which adds to the error of any difference between the runs, and can by itself fail a check.", "Charges from +2 to 0 were calculated, in a supercell of 48 atoms whose images lie 10.5 Å apart. There, at one mean-value k-point, away from Γ, VASP relaxed eight defect structures with PBEsol, and then, with r²SCAN, the best at each charge that the defect held. A relaxation stops, often at its first step in the second functional, once it is predicted to gain under 4 meV more in the first or 8 meV in the second, and that gain is counted. One that runs out of steps may have up to 50 meV left. The size correction (after Kumagai and Oba) uses a static permittivity of 12.4 to 13.3 by axis, from our DFT code's perturbation theory with r²SCAN. That functional gives this crystal a direct gap of only 0.19 eV, so the permittivity is a rough one, from a coarse k-mesh that avoids the points of high symmetry. Of three sites it is on the one that is lowest at a charge of +2, by 0.04 and 0.07 eV in PBEsol. Its other charges were started only there, and on another site its levels may differ.", "VASP then ran DD-RSH-CAM on one of the defect's structures and on the perfect cell, with the atoms held. Those are the states that were stable in r²SCAN or might become so, and the hybrid hasn't tested any other charge. The valence-band top is the perfect cell's highest level, moved by r²SCAN's step from its k-point to the true top, and the gap of 1.2 eV is DD-RSH-CAM's by our DFT code. These values leave out spin–orbit coupling, which narrows the ground state's gap by 0.02 eV. DD-RSH-CAM's share of exact exchange falls from 100% at short range to 8% at long range, which is the inverse of the crystal's electronic permittivity, and is half way between at 0.4 Å. In our tests DD-RSH-CAM gives Cu₂O its measured gap, but makes those of CuCl, CuBr and CuI 0.5 to 0.8 eV too wide.", "The defect is neutral at every Fermi level, with no level found in the gap. No positive state was found to be stable in the gap. No negative state was found to be stable in the gap.", "Counting from the valence-band top, the study from r²SCAN's energies, in HSE06's gap of 0.9 eV, has no level in the gap.", "At a charge of 0, its 2 nearest Cu (at first 2.42 Å away) move about 0.5 Å outwards, its nearest Zn (at first 2.46 Å away) moves about 0.5 Å outwards, and its nearest Sn (at first 2.57 Å away) moves about 0.6 Å inwards.", "No run was made at a negative charge, since the search stops where PBEsol shows no level of the defect's own for more electrons, so such a state isn't ruled out."]}, "run_times": {"this_property": ["Our DFT code, r²SCAN DFPT permittivity and Born charges with their ground state (8 atoms, 294 k-points, 990-point k-mesh for the density and further k-points of its own for the field's response): 2.2 min on 16 vCPUs (AMD EPYC 9R45).", "Our DFT code, RPA@r²SCAN dielectric matrix at one q-point with its ground state (8 atoms, 4 k-points, 742 empty bands, 150 eV screening cutoff): 30 s on 16 vCPUs (Intel Xeon).", "Our DFT code, DD-RSH-CAM single point (8 atoms, 100 k-points): 2.7 min on 16 vCPUs (AMD EPYC).", "Our DFT code, DD-RSH-CAM's screened stand-in single point with band energies (8 atoms, 100 k-points, bands at 2 k-points): 2.6 min on 16 vCPUs (AMD EPYC).", "Our DFT code, r²SCAN single point (8 atoms, 4×4×4 k-mesh): 30 s on 4 vCPUs (Intel Xeon Platinum 8124M).", "Our DFT code, HSE06 single point with band energies, 2 runs (8 atoms, 100 k-points): 83 s (bands at 2 k-points) and 3.5 min (bands at 7 k-points) on 16 vCPUs.", "Our DFT code, HSE06 single point (8 atoms, 100 k-points): 2.8 min on 16 vCPUs (AMD EPYC).", "Our DFT code, r²SCAN single point with band energies (8 atoms, 5×5×5 k-mesh, bands at 4 k-points): 17 s on 4 vCPUs (Intel Xeon 6975P-C).", "Our DFT code, r²SCAN DFPT permittivity and Born charges with their ground state (8 atoms, 4×4×4 k-mesh): 10 min on 4 vCPUs (AMD EPYC 9R45).", "Our DFT code, r²SCAN DFPT Γ-point phonons with their ground state (8 atoms, 4×4×4 k-mesh): 4.3 min on 4 vCPUs (Intel Xeon 6975P-C).", "pydefect, finite-size charge corrections, 5 runs: 2 to 6 s each on 4 vCPUs (Intel Xeon), summing to 16 s.", "Its runs, timed or not, include those on the perfect crystal, and the semilocal search for the defect's structures."]}}